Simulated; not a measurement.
{"formula": "HgCd2S3", "space_group": "Cmc2_1", "property": "point defect", "of": {"defect": "Fe on Cd's site"}, "method": {"name": "r²SCAN+rVV10 supercell at one k-point, searched from several starting structures in PBEsol, corrected for its size, and set against HSE06's band edges", "program": "VASP 6.6.1, with our DFT code for the band edges and the permittivity, and pydefect 0.10.1 for the correction", "known_error": "Twenty-nine levels of Ti to Cu, nearly all in tetrahedral semiconductors, were 0.2 eV from measured ones on average, but both in gaps of over 3.5 eV were 0.8 too high; formation energies were 0.5 eV off for Schottky and Frenkel pairs, nearly all in halides, and a like calculation of neutral oxygen vacancies was 0.8 eV off."}, "notes": ["Charges from +4 to −2 were calculated, in a supercell of 48 atoms whose images lie 9.9 Å apart. There, at one mean-value k-point, away from Γ, VASP relaxed 36 defect structures with PBEsol, and then, with r²SCAN+rVV10, the best at each charge that the defect held. A relaxation stops, often at its first step in the second functional, once it is predicted to gain under 4 meV more in the first or 8 meV in the second, and that gain is counted. One that runs out of steps may have up to 50 meV left. The size correction (after Kumagai and Oba) uses a static permittivity of 11.0 to 12.2 by axis.", "An electron that might trap itself beside it wasn't sought. Only the nearest neighbours are listed, so longer bonds may be left out.", "The remaining notes are on the crystal's structure and ground state.", "Without spin–orbit coupling, a narrow gap in r²SCAN+rVV10 of a compound of Sb, Te, Hg or Tl can be too wide as well as too narrow."], "caution": "Some of these results are doubtful; see the notes after them.", "values": {"host_band_gap_eV": 1.61, "stable_charges": [1, 0], "further_charges_may_be_stable": true, "transition_levels": [{"charges": "+1/0", "above_valence_band_eV": 1.06, "below_conduction_band_eV": 0.55}], "formation_energy_with_fermi_level_at_valence_band_top_eV": {"+1": -0.68, "0": 0.38, "-1": 2.65}, "formation_energy_with_fermi_level_in_mid_gap_eV": 0.13, "growth_for_these_energies": {"favours_the_defect": "most", "chemical_potentials_from_elements_at_0_K_eV": {"Fe": -0.74, "Cd": -1.09}, "in_equilibrium_with": ["the phases into which the crystal would decompose, in its place", "elemental Hg", "solid CdS from the Materials Project", "solid HgS from the Materials Project", "solid FeS₂ from the Materials Project"]}, "unpaired_electrons": {"+1": 5, "0": 4}, "capture_of_a_carrier": {"charge_before": 0, "captures": "hole", "zero_phonon_line_eV": 1.06, "relaxation_energy_eV": 0.24, "mean_phonon_energy_meV": 30, "huang_rhys_factor": 7.9, "classical_barrier_to_nonradiative_capture_eV": 0.7, "emission_peak_if_radiative_eV": 0.82, "emission_width_at_300_K_eV": 0.28}}, "structure": {"cell": {"a": 12.447, "b": 7.189, "c": 6.767}, "sites": [["Hg", "4a", 0, 0.1678, 0], ["Cd", "8b", 0.1669, 0.3331, 0.4997], ["S", "4a", 0, 0.1683, 0.6216], ["S", "8b", 0.1679, 0.3351, 0.125]], "relaxed_in": "r²SCAN+rVV10", "starting_structure": "a calculated one from the Alexandria database"}, "ground_state": {"method": "r²SCAN+rVV10", "program": "our DFT code", "energy_above_hull_meV_per_atom": 17, "magnetic_order": "none"}, "notes_on_the_results": {"notes": ["Aligned by the mean electrostatic potential, HSE06's valence-band top lies 0.36 eV below r²SCAN+rVV10's, and its conduction-band bottom 0.28 eV above r²SCAN+rVV10's, whose gap is 0.98 eV with the supercell's settings. These values leave out spin–orbit coupling, which narrows the ground state's gap by 0.02 eV. Unless it is said below, a deep level stays put while those edges move, so its depth changes by that edge's shift.", "At a charge of 0, with four unpaired electrons and 93% of the atoms' spin on one Fe, it has 4 S at 2.34 Å, where Cd had 4 S at 2.53 Å. At a charge of +1, with five unpaired electrons and 83% of the atoms' spin on one Fe, it has 4 S at 2.29 Å, where Cd had 4 S at 2.53 Å.", "These energies put the crystal 17 meV per atom above its competing phases of other formulas, which is within the functional's error, so it is taken as level with them, which narrows the chemical potentials' range or fixes them.", "At a charge of 0 the defect can capture a hole from the valence-band top, which frees 1.06 eV. The atoms then move, by 2.6 amu^½ Å in mass-weighted distance, and give 0.24 eV to phonons, so the emission peaks at 0.82 eV. Of that relaxation, 0.12 eV is the correction for the cell's size, mostly for the ions' polarisation beyond it. The motion and its forces are only those within the cell. By the forces that set off that motion, the phonons' mean energy is 30 meV, and so the Huang–Rhys factor is 7.9. That makes the band 0.20 eV wide at half its height in the cold, and 0.28 eV at 300 K. The two states' parabolas cross 0.70 eV up, which is the classical barrier to capture without light. Any error in HSE06's gap passes into these energies. Stiff modes rule the phonons' mean energy, so the Huang–Rhys factor is a lower bound. This isn't the light of a transition within Fe's own d or f shells, which wasn't calculated. In our tests in GaN, this method's emission peaks were 0.15 to 0.9 eV too low.", "Where Fe has a partly filled d or f shell, its levels are less sure, since r²SCAN misplaces such a shell. At a charge of +2 a state with four unpaired electrons lay lowest in PBEsol, but had some of its charge in a band. So the one that was kept, with no unpaired electrons, may be an excited state, and that charge more stable than it seems.", "With the Fermi level at the valence-band top, the formation energy is 0.71 eV at a charge of +3, 0.58 eV at +2 and 5.50 eV at −2. By these runs those charges are never stable, and in a larger cell the defect may not keep them.", "With the Fermi level less than 0.68 eV above the valence-band top its energy is below zero, so it would form until it had pushed the Fermi level back."]}, "run_times": {"this_property": ["Our DFT code, r²SCAN single point, 2 runs (12 atoms): 9 s (36 k-points) and 24 s (128 k-points) on 4 vCPUs (AMD EPYC).", "Our DFT code, r²SCAN single point with band energies, 2 runs (12 atoms, 36 k-points): 11 s (bands at 4 k-points) and 29 s (bands at 55 k-points) on 4 vCPUs (AMD EPYC).", "Our DFT code, HSE06 single point (12 atoms, 64 k-points): 2.5 min on 16 vCPUs (Intel Xeon).", "Our DFT code, r²SCAN single point with band energies (12 atoms, 64 k-points, bands at 4 k-points): 25 s on 4 vCPUs (Intel Xeon).", "Our DFT code, r²SCAN DFPT Γ-point phonons, permittivity and Born charges with their ground state (12 atoms, 96 k-points, 336-point k-mesh for the density and further k-points of its own for the field's response): 4.8 min on 16 vCPUs (Intel Xeon).", "pydefect, finite-size charge corrections, 43 runs: 2 to 3 s each on 4 vCPUs, summing to 98 s.", "Its runs, timed or not, include those on the perfect crystal, and any on an element, but not those behind its hull of competing phases."]}}